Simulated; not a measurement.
{"material": "amorphous Ta₆₃Si₂₄La₁₃ oxide", "nominal_atomic_percent": {"La": 4.0, "O": 69.23, "Si": 7.38, "Ta": 19.38}, "how_its_cells_were_made": "The learned potential PET-MAD-S 1.6 cooled 6 melts of about 102 atoms (starting temperature 3900 to 4500 K) at 85 to 98 K/ps, with its pressure corrected to DFT's, to 45% of their starting temperature, and then to 300 K in a few ps. VASP, in r²SCAN+rVV10 without spin, then relaxed each glass's atoms and volume at 0 K. Springs kept the hot anions from pairing. So fast a quench leaves more disorder than a real glass has, and the composition may really crystallise or unmix.", "cell": "Number 2 of 6. One cell's values scatter about the glass's.", "atoms_in_the_cell": {"La": 4, "O": 72, "Si": 8, "Ta": 20}, "structure": {"method": "A learned potential's quench, last relaxed in r²SCAN+rVV10 by our DFT code.", "cubic_cell_side_angstrom": 11.51, "positions_angstrom": {"La": [[1.5, 10.56, 3.37], [5.56, 0.87, 4.15], [5.12, 0.51, 7.88], [9.26, 7.09, 2.12]], "O": [[0.71, 9.62, 9.36], [8.37, 10.39, 1.55], [6.7, 3.14, 4.12], [9.39, 9.77, 9.76], [0.53, 6.04, 7.41], [3.01, 6.13, 6.15], [7.46, 5.08, 9.19], [2.92, 5.99, 0.12], [4.74, 1.03, 0.84], [6.27, 10.59, 3.09], [6.06, 3.31, 0.62], [7.44, 5.56, 3.15], [9.15, 1.03, 9.32], [2.35, 7.74, 1.89], [3.53, 3.07, 11.22], [5.72, 2.51, 9.3], [4.05, 4.22, 7.67], [2.81, 3.46, 4.6], [4.02, 3.11, 2.31], [2.47, 10.0, 11.08], [9.45, 6.25, 6.67], [2.95, 7.73, 9.64], [7.05, 8.16, 2.24], [4.96, 4.94, 10.1], [0.88, 10.73, 5.62], [2.73, 5.41, 2.75], [1.94, 8.19, 4.47], [1.5, 1.92, 6.28], [9.41, 7.34, 11.33], [8.76, 3.42, 7.55], [5.05, 5.57, 4.48], [7.15, 10.89, 8.28], [11.25, 3.44, 11.42], [11.2, 8.3, 6.03], [9.69, 9.94, 6.85], [8.78, 3.3, 10.26], [1.84, 8.65, 7.31], [11.31, 2.67, 8.67], [9.13, 3.5, 4.67], [1.29, 0.16, 1.27], [0.57, 6.06, 4.68], [10.58, 11.3, 3.13], [10.14, 5.16, 9.02], [7.51, 8.56, 6.87], [4.19, 1.74, 6.1], [9.23, 4.6, 1.76], [7.88, 1.55, 2.52], [0.6, 0.89, 10.09], [4.86, 6.62, 1.86], [2.13, 11.17, 8.01], [2.87, 0.86, 4.1], [10.27, 0.75, 0.26], [11.19, 8.32, 2.88], [11.05, 0.14, 7.8], [10.33, 7.73, 8.5], [2.1, 5.13, 9.47], [1.3, 3.31, 2.39], [5.36, 6.97, 7.15], [6.45, 4.44, 6.51], [0.6, 7.03, 10.61], [5.91, 9.86, 0.55], [10.13, 2.44, 2.46], [5.67, 8.12, 4.69], [11.51, 5.75, 2.01], [5.58, 10.64, 5.86], [7.03, 1.49, 6.23], [11.1, 9.51, 0.32], [4.35, 9.37, 7.76], [4.24, 10.78, 9.84], [8.78, 7.9, 4.41], [2.67, 2.19, 8.81], [3.54, 10.3, 1.99]], "Si": [[6.89, 9.76, 1.89], [8.83, 4.26, 8.92], [3.29, 6.47, 1.6], [4.56, 2.65, 0.85], [2.71, 3.79, 3.03], [10.55, 6.24, 7.9], [2.81, 1.95, 5.29], [2.1, 6.53, 10.33]], "Ta": [[2.84, 9.55, 9.02], [4.26, 10.75, 0.41], [0.3, 9.93, 7.09], [10.45, 2.06, 10.24], [8.95, 10.91, 8.41], [1.1, 1.36, 8.04], [6.02, 6.76, 3.36], [9.23, 8.07, 6.12], [9.43, 0.44, 1.96], [10.62, 8.28, 10.38], [11.12, 3.88, 1.68], [0.76, 10.87, 11.27], [0.98, 7.1, 3.13], [3.43, 3.83, 9.4], [4.79, 5.44, 6.39], [8.27, 3.41, 3.03], [5.72, 8.88, 6.43], [6.42, 3.86, 10.27], [1.46, 7.1, 6.07], [7.66, 3.17, 5.97]]}}, "density": {"method": "The volume that VASP's r²SCAN+rVV10 gave after the learned potential's quench.", "known_error": "It was 4% from the measured density (root mean square) in 45 oxide glasses and dense films.", "g_per_cm3": 6.05}, "thermal_conductivity": {"method": "Calculated by the harmonic theory of Allen and Feldman, in r²SCAN+rVV10 without spin, by our plane-wave PAW DFT code. That relaxed the cell's atoms again at its volume, to 0.003 eV/Å, and found its force constants by perturbation theory, at 500 eV and Γ. They were interpolated to 4×4×4 wavevectors, with the long-ranged forces of the Born charges. A mode's diffusivity sums its couplings to the others by the heat flux, and we gave that sum's delta function a Gaussian's standard deviation of 1.1 meV, which is four spacings of the lower half of the modes. The modes have Bose–Einstein statistics, and the structure is frozen at every temperature. Anharmonicity, the long free paths of sound waves, any electrons' heat and a film's interfaces are left out.", "known_error": "It usually reads low, and it failed its check on films. For about 55 bulk oxide glasses at room temperature, it gave a median 0.8 of the measured value, and 0.65 to 1.1 for eight in ten. About a quarter of those were measured as diffusivities, which we multiplied by our own heat capacities. For 19 oxide and nitride films the median was 0.8 too, but that range was 0.5 to 1.6, and it predicted the changes between one laboratory's films no better than assuming none. In–Zn and In–Ga–Zn oxides read 0.45 to 0.75, and no oxide of Hf or Zr could be checked. Other temperatures are nearly unchecked, and the cold values can be much lower still, as Si₃N₄'s was at 100 K.", "at_300_k_w_per_m_k": 0.562, "along_x_y_and_z_at_300_k_w_per_m_k": [0.572, 0.542, 0.572], "by_temperature_w_per_m_k": {"100 K": 0.314, "150 K": 0.408, "200 K": 0.474, "250 K": 0.524, "300 K": 0.562, "400 K": 0.614, "500 K": 0.646, "600 K": 0.667}}, "dielectric_response": {"method": "Perturbation theory in r²SCAN+rVV10 by our DFT code, on a shifted 2×2×2 mesh, with the ions' part from the harmonic modes at Γ. One soft mode can dominate that part in a cell.", "known_error": "These weren't themselves checked against measurements. In 356 oxide cells both constants were a median 2% above those of a method in VASP, whose static constant erred by about 25% against measured oxides. That one was 1.6 to 1.8 times too high for five of nine films with much La or Zr, and only 0.4 to 0.6 of the four highest measured constants, those of Nb₂O₅, SrTa₂O₆, LaLuO₃ and a bismuth borate.", "electronic_dielectric_constant": 3.52, "static_dielectric_constant": 12.9, "mean_born_charges_e": {"La": 4.43, "O": -2.16, "Si": 3.7, "Ta": 5.41}}, "run_times": ["r²SCAN+rVV10 relaxation, perturbation theory with a field and Allen–Feldman sums in our DFT code (104 atoms): 661 s on 16 vCPUs (AMD EPYC)."]}